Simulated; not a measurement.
{"formula": "LaPd10Cu2", "space_group": "Fmmm", "property": "orbital make-up of the electronic states", "method": {"name": "r²SCAN, with Löwdin's projections of the states", "program": "our DFT code", "known_error": "In our tests on 61 crystals, our DFT code and VASP agreed within 0.05 eV on a centre and 1 point on a share nine times in ten, but another choice of orbitals often changes a share by 10 to 60% of itself, and typically moves a centre by 0.1 eV, or by 0.3 for an early metal's d and 0.7 for a metal's p."}, "notes": ["Our DFT code projects the states on free atoms' orbitals, made orthogonal by Löwdin's method, and our own script averages over energy, so counts and shares are approximate.", "A shell's centre is the mean energy of the middle 80% of its filled states, over all its element's atoms, and its marks are the means around their 10% and 90% points. Its count includes its share of the bonds, so a formally empty shell has one too.", "Energies are from the Fermi level, and states are counted down to −12 eV, or −17 for La 5d. A shell may have gaps between its marks, so its centre is a mean and needn't be a level. Weight in a distant band can pull a mark far out, and the centre too.", "Densities of states are of both spins, and are converged to about 5%, except beside narrow peaks and in dips. Those at the Fermi level are averaged over about 0.1 eV, so beside a steep edge they take in its tail.", "The rest of the states lies in shells that aren't named, such as most elements' outer s, or in no orbital, as between the atoms. Most metals' empty p shells aren't projected on, so their neighbours' counts and shares take in part of that weight.", "The d shell of La is wide enough to take in part of the neighbours' states, so its weight in the filled states and at the Fermi level can be too high.", "The f shell of La is empty in the free atom, so its count is mixed in from other states, and its weight in the filled states and at the Fermi level depends much on the projection."], "values": {"filled_shells": {"La 5d": {"electrons_per_atom": 1.9, "centre_eV": -2.77, "lower_mark_eV": -4.6, "upper_mark_eV": -0.8}, "La 4f": {"electrons_per_atom": 0.2, "centre_eV": -1.9, "lower_mark_eV": -3.9, "upper_mark_eV": -0.6}, "Pd 4d": {"electrons_per_atom": 9.3, "centre_eV": -2.4, "lower_mark_eV": -4.4, "upper_mark_eV": -0.5}, "Cu 3d": {"electrons_per_atom": 9.7, "centre_eV": -2.26, "lower_mark_eV": -3.8, "upper_mark_eV": -0.8}}, "states_at_the_fermi_level_per_eV_per_atom": 0.9, "mean_states_per_eV_per_atom_in_ranges_from_the_fermi_level": {"−1.5 to 0 eV": 1.91, "−0.3 to 0 eV": 1.53, "0 to 0.3 eV": 0.55, "0 to 1.5 eV": 0.35}, "shares_at_the_fermi_level_percent": {"Pd 4d": 82, "Cu 3d": 6, "La 5d": 2, "the rest": 10}, "states_at_the_fermi_level_per_eV_per_atom_of_its_element": {"La 5d": 0.22, "La 4f": 0.016, "Pd 4d": 0.96, "Cu 3d": 0.35}}, "structure": {"cell": {"a": 5.143, "b": 12.64, "c": 12.747}, "sites": [["La", "4a", 0, 0, 0], ["Pd", "8e", 0.25, 0.25, 0], ["Pd", "16m", 0, 0.1073, 0.3868], ["Pd", "16m", 0, 0.1702, 0.1791], ["Cu", "8d", 0.25, 0, 0.25]], "relaxed_in": "r²SCAN", "starting_structure": "a calculated one from the Alexandria database"}, "ground_state": {"method": "r²SCAN", "program": "our DFT code", "energy_above_hull_meV_per_atom": 18, "magnetic_order": "none"}, "notes_on_the_results": {"notes": ["Within 1.5 eV of the Fermi level the density of states, per eV and atom and averaged over about 0.1 eV, is highest (2.37) at −0.85 eV. Within 1.5 eV of the Fermi level it is lowest (0.26) at +0.40 eV."]}, "run_times": {"this_property": ["Our DFT code, r²SCAN single point with density of states (13 atoms, 8×8×8 k-mesh, 15×15×15 k-mesh for the density of states): 74 s on 16 vCPUs (AMD EPYC)."]}}